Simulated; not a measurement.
{"formula": "FrAm(SO4)2", "space_group": "P-1", "property": "relaxed structure and formation energy", "method": {"name": "r²SCAN", "program": "dft", "known_error": "On compounds of Pa to Cm in our tests, with or without rVV10, it missed over 50 measured formation enthalpies by 0.07 to 0.08 eV per atom and 147 volumes by 2.2% on average."}, "notes": ["DFT took every step of the relaxation. No distortion of lower symmetry was looked for, except any that an order of spins or orbitals brings, so the crystal may be unstable against one.", "The values with spin–orbit coupling rest on a further run, with no atom moved and the spins started along c. All the others leave it out. With Pa to Cm we haven't tested the coupling's effect on the formation energy against measurement, and it can differ much between functionals and between programs.", "The hull is built from a list of measured and predicted phases of these elements, in the same method. Most of those were relaxed by a learned potential and then loosely by DFT, which in a few left the potential's cell as it was.", "The density takes Am's mass number as 243.", "A label such as O1 counts that element's sites, in the structure's order.", "Nearly all the compounds of Am and Fr from which the hull is built are copies of like elements' compounds, so a missing competing phase is likelier than usual.", "A partly filled 5f shell has several states in r²SCAN, and a calculation can end in one that is up to 0.1 eV per atom above the lowest, with another gap and another ranking of the magnetic orders. An order of the 5f electrons can distort a crystal far more here than it really does: in our tests it strained a cubic one by 3.5%. In our tests against measurement, r²SCAN bound trivalent americium too weakly, by about 0.8 eV for each Am atom, and tetravalent by 0.4. So it can make americium divalent where it really isn't.", "The moments on americium are the spins alone, without the orbital moment. In trivalent americium, the usual kind, the orbital moment cancels the spin, so americium may really have no moment.", "Francium and americium have no stable isotopes, so this crystal is radioactive.", "Its two gaps alone don't show whether spin–orbit coupling has inverted the bands.", "With spin–orbit coupling a gap in r²SCAN is usually too narrow, unless the bands are inverted, so it needn't be nearer the real one than the gap without.", "r²SCAN can choose the wrong magnetic order, or give one to a crystal that really has none."], "caution": "Some of these results are doubtful; see the notes after them.", "structure": {"cell": {"a": 5.227, "b": 5.317, "c": 9.126, "alpha": 90.33, "beta": 90.28, "gamma": 117.83}, "sites": [["Fr", "1a", 0, 0, 0], ["Am", "1b", 0, 0, 0.5], ["S", "2i", 0.3483, 0.6601, 0.2847], ["O", "2i", 0.123, 0.3847, 0.3432], ["O", "2i", 0.3029, 0.8943, 0.349], ["O", "2i", 0.3337, 0.6606, 0.1259], ["O", "2i", 0.3626, 0.299, 0.6652]], "relaxed_in": "r²SCAN", "before_relaxation": {"source": "a guess, made by putting other elements into another crystal's structure, with its cell estimated from like compounds, by learned potentials and a fit to DFT's volumes", "space_group": "P-3", "cell": {"a": 5.535, "c": 8.969}, "sites": [["Fr", "1a", 0, 0, 0], ["Am", "1b", 0, 0, 0.5], ["S", "2d", "1/3", "2/3", 0.2817], ["O", "2d", "1/3", "2/3", 0.1179], ["O", "6g", 0.135, 0.3792, 0.3414]]}}, "values": {"formation_energy_eV_per_atom": -2.09, "energy_above_hull_meV_per_atom": 0, "band_gap_eV": 0.72, "gap_is_direct": false, "least_direct_gap_eV": 0.73, "density_g_per_cm3": 4.87, "volume_Å3_per_atom": 18.69, "magnetic_order": "ferromagnetic", "kind_of_order_is_decided_in_this_method": false, "net_moment_μB_per_formula_unit": 6.0, "formation_energy_with_spin_orbit_eV_per_atom": -2.098, "band_gap_with_spin_orbit_eV": 0.5, "dimensions_of_bonding": 3, "is_polar": false, "nearest_neighbours_Å": {"S–O": 1.45, "Am–O": 2.34, "Fr–O": 3.25}, "neighbours": {"Fr": "12 O at 3.25 to 3.71 Å", "Am": "6 O (2 at 2.34, 2 at 2.35 and 2 at 2.36 Å) [AmO₆ octahedron, angles 83 to 97°]", "S": "4 O (1 at 1.45 and 3 at 1.49 Å)", "O1, O2 and O4": "1 S at 1.49 Å, 1 Am at 2.34 to 2.36 Å and 1 Fr at 3.57 to 3.71 Å", "O3": "1 S at 1.45 Å and 3 Fr (1 at 3.25 and 2 at 3.30 Å)"}, "shortest_distances_of_other_pairs_Å": {"Fr–S": 4.0}, "lowest_mixture_of_other_formulas": [{"formula": "Am2(SO4)3", "space_group": "C2/c", "share_of_atoms": 0.708, "formation_energy_eV_per_atom": -2.126, "structure_is_by_analogy": true}, {"formula": "Fr2SO4", "space_group": "Pnma", "share_of_atoms": 0.292, "formation_energy_eV_per_atom": -1.989, "structure_is_by_analogy": true}], "energy_above_that_mixture_meV_per_atom": -4}, "notes_on_the_results": {"notes": ["The crystal's relaxation began in space group P-3 with 12 atoms in the primitive cell, and didn't keep that symmetry.", "Through its 6 O, Am shares corners with 6 S. Through its 4 O, S shares corners with 3 Am. That count leaves out Fr.", "The formation energy is relative to bcc Fr (a calculated form, as the solid has never been made), distorted double hcp Am (antiferromagnetic in r²SCAN, unlike the real metal), orthorhombic S₈ and O₂ molecules.", "No other structure of this formula was found to lie lower.", "The magnetic order is undecided, since the lowest states are too close to rank with confidence.", "The starting structure's symmetry leaves electrons in a partly filled degenerate level, so strains that split it were tried too, and led to this state.", "Spin–orbit coupling, which the search of orders leaves out, splits an f shell's levels by itself, so the real crystal may gain nothing by distorting.", "The band gap is indirect, from the zone-boundary point k = (0.5, 0, 0) to a point near k = (0.15, 0.17, 0.09). Both edges of the gap belong to the majority spin. The least direct gap within one spin lies at the zone-boundary point k = (0.5, 0, −0.5). r²SCAN puts the filled 5f levels of americium too high and the empty ones too low, so the real gap may be much wider than r²SCAN's, as it was by 1.5 to 2 eV in our tests of three dioxides. Here k is in the reciprocal axes of the conventional cell."]}, "run_times": {"relaxation_and_ground_state": ["r²SCAN single point, 3 runs (12 atoms, spin-polarised): from 30 s (48 k-points) to 49 s (96 k-points, light settings) on 4 vCPUs (Intel Xeon), summing to 1.9 min.", "r²SCAN single point, 17 runs (spin-polarised): from 8 s (12 atoms, 72 k-points, light settings) to 93 s (12 atoms, 168 k-points) on 16 vCPUs, summing to 9.7 min.", "r²SCAN relaxation, 3 runs (spin-polarised): from 80 s (12 atoms, 192 k-points, 13 steps) to 6.4 min (12 atoms, 96 k-points, 17 steps) on 16 vCPUs, summing to 12 min.", "r²SCAN single point with band energies, 3 runs (12 atoms, spin-polarised): from 14 s (60 k-points, bands at 21 k-points) to 49 s (168 k-points, bands at 286 k-points) on 16 vCPUs (AMD EPYC), summing to 95 s.", "r²SCAN+SOC single point with band energies, 2 runs (12 atoms, 60 k-points): 4.9 min (bands at 21 k-points) and 9.5 min (with a search for the band edges over many further k-points) on 16 vCPUs (Intel Xeon).", "Together these used 10 vCPU-hours."]}}